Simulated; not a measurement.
{"formula": "LaSc5Ag4", "space_group": "P4/mmm", "property": "optical response and colour of a metal", "method": {"name": "r²SCAN", "program": "dft", "known_error": "In our tests on 21 metals, its reflectance near 633 nm missed the measured one by 4 percentage points in the median, but by 19 to 28 in copper, TiN and AuAl₂, and in an earlier test by 38 in VN."}, "notes": ["The spectrum is that of independent particles, without local fields or spin–orbit coupling. The free electrons' damping isn't calculated, but taken as 0.1 eV. The transitions between bands are smeared by 0.1 eV, and their lifetimes, which would smooth peaks and dips, are left out.", "A reflectance is a flat surface's at normal incidence, and the colour is that of its mirror reflection in daylight. They and ε are means over polarisations. The film is free-standing and has that mean ε, and the sunlight is AM1.5G. The sphere is far smaller than the wavelength, and a value for a range is a mean over photon energy.", "r²SCAN puts the filled d bands of Ag too high, so any transitions from them begin too low, in a true metal by some tenths of an eV. r²SCAN misplaces the f levels of La, so the transitions from or to them are unreliable.", "The lowest plasmon is taken as the first energy at which ε₁ rises through zero with an ε₂ under 2, or under 5 if that zero is sharp. The strongest peak of energy loss can lie far higher. Over 8 eV ε₁ often grazes zero, so the plasmon can be many eV wide, and another zero could have counted. Its energy hasn't been tested against measurement."], "structure": {"cell": {"a": 3.42, "c": 18.929}, "sites": [["La", "1a", 0, 0, 0], ["Sc", "1d", 0.5, 0.5, 0.5], ["Sc", "2h", 0.5, 0.5, 0.1405], ["Sc", "2h", 0.5, 0.5, 0.3196], ["Ag", "2g", 0, 0, 0.228], ["Ag", "2g", 0, 0, 0.4109]], "relaxed_in": "r²SCAN", "starting_structure": "a calculated one from the Alexandria database"}, "values": {"unscreened_plasma_energy_of_free_electrons_eV": 4.1, "least_unscreened_plasma_energy_over_polarisations_eV": 2.64, "polarisation_of_plasmon_and_onset": "across c", "lowest_plasmon_eV": 11.14, "interband_onset_eV": null, "reflectance_percent": {"450 nm": 45, "550 nm": 52, "633 nm": 57, "650 nm": 57}, "permittivity_at_633_nm": {"ε1": -5.7, "ε2": 12}, "interband_ε2": {"0.5 eV": 70, "0.75 eV": 38, "1 eV": 23, "1.25 eV": 17, "1.5 eV": 15, "2 eV": 11, "3 eV": 8.0, "5 eV": 5.2}, "plasmonic_quality_−ε1/ε2_at_633_nm": 0.47, "colour_CIELAB": {"L*": 77, "a*": 2, "b*": 7, "C*": 8}, "sunlight_absorbed_by_an_opaque_piece_percent": 38, "daylight_through_a_10_nm_film_percent": 39, "width_of_hyperbolic_range_eV": 0.0, "absorption_of_a_small_sphere_in_water_um2_per_um3": {"400 to 700 nm": 27, "700 to 1350 nm": 7.2}, "mean_interband_ε2_from_800_to_2500_nm": 28}, "ground_state": {"method": "r²SCAN", "program": "dft", "energy_above_hull_meV_per_atom": 38, "magnetic_order": "none"}, "notes_on_the_results": {"notes": ["The free electrons' plasma energy is 4.10 eV (4.7 across c and 2.6 along c). The plasmon is given for light polarised across c, where the crystal conducts best. That polarisation's ε₁ first rises through zero at 4.18 eV, but with an ε₂ of 5.2 that is too damped to count as a plasmon. The lowest zero that is sharp, or has little loss, is the plasmon at 11.14 eV.", "Up to 8 eV, the mean ε₂ of the transitions between bands has a local peak of 9.2 at 6.2 eV. For light polarised across c, the ε₂ of the transitions between bands is already over 1 at 0.3 eV, the lowest energy that is looked at, so no onset is given. A clear window, in which it stays under 1 just above the plasmon, is looked for only where the plasmon lies under 5 eV.", "At 633 nm, depending on the polarisation, it reflects 54% across c and 62% along c, a contrast of 8 points.", "Between 0.5 and 5 eV, a small sphere of it in water absorbs with its most prominent peak at 3.80 eV, where its cross-section for each volume is 60 μm² per μm³ and ε is −1.3 + 4.4i for the polarisation that absorbs most. The sphere's plasmon needs ε₁ near −3.5 and a small ε₂.", "From 3.98 eV to 4.18 eV, ε₁ is negative for one polarisation and positive for another, and that is the widest of several such stretches. But to count as hyperbolic it has to be larger in size than ε₂ in both, and no such range is 0.05 eV wide. Within that stretch it comes nearest at 4.03 eV, where ε is −0.35 + 5.6i across c and 0.29 + 3.9i along c."]}, "run_times": {"this_property": ["r²SCAN single point with independent-particle optics (10 atoms, 324 k-points, 162-point k-mesh for the optics, 176 bands, k·p interpolation between the k-points): 2.1 min on 4 vCPUs (AMD EPYC)."]}}